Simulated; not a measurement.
{"formula": "TaNbRuRh", "space_group": "I-4m2", "property": "electric field gradients and quadrupole couplings", "method": {"name": "r²SCAN", "program": "dft", "known_error": "In our tests on 74 crystals, 83 quadrupole couplings of various elements lay typically 10% from the measured ones, and within 25% four times in five, though small ones can be far off."}, "notes": ["The gradients are for atoms at rest. Vzz is the tensor's principal value of largest size. A coupling is the size of eQVzz/h, for the isotope's tabulated quadrupole moment Q (Stone, IAEA, INDC(NDS)-0833, 2021).", "Spin–orbit coupling is left out, which can move the gradients at and beside Ta. In our tests it moved some heavy elements' by next to nothing, and Bi's in Bi₂Se₃ by over half."], "caution": "Some of these results are doubtful; see the notes after them.", "values": {"sites": {"Ta": {"Vzz_1e21_V_per_m2": -0.74, "asymmetry": 0.0, "isotope": "181Ta", "quadrupole_coupling_size_MHz": 56.8, "highest_NQR_line_MHz": 12.2}, "Nb": {"Vzz_1e21_V_per_m2": 0.67, "asymmetry": 0.0, "Vzz_axis": "along c", "isotope": "93Nb", "quadrupole_coupling_size_MHz": 5.17, "highest_NQR_line_MHz": 0.862}, "Ru": {"Vzz_1e21_V_per_m2": 2.61, "asymmetry": 0.0, "isotope": "101Ru", "quadrupole_coupling_size_MHz": 29.0, "highest_NQR_line_MHz": 8.7}, "Rh": {"Vzz_1e21_V_per_m2": 4.71, "asymmetry": 0.0}}}, "structure": {"cell": {"a": 4.153, "c": 7.291}, "sites": [["Ta", "2a", 0, 0, 0], ["Nb", "2b", 0, 0, 0.5], ["Ru", "2c", 0, 0.5, 0.25], ["Rh", "2d", 0, 0.5, 0.75]], "relaxed_in": "r²SCAN", "starting_structure": "a calculated one from the Alexandria database"}, "ground_state": {"method": "r²SCAN", "program": "dft", "energy_above_hull_meV_per_atom": 99, "magnetic_order": "none"}, "notes_on_the_results": {"notes": ["By Löwdin's projections, Nb's d orbitals hold 4.22 electrons, and dxy + dx²−y² − (dxz + dyz)/2 − dz² is +0.11, with z along the axis of Vzz. These counts move charge from anions to cations, so they compare only between sites with like neighbours, and to about 0.03 electron. A positive imbalance makes Vzz more positive, but uneven p orbitals, which aren't counted, often outweigh it.", "At Ta, Ru and Rh, a coarser mesh of k-points may change the gradient by up to a quarter, or by 0.04 × 10²¹ V/m² where it is small."]}, "run_times": {"this_property": ["r²SCAN single point with electric field gradients (4 atoms, 16,000 k-points): 20 s on 16 vCPUs (AMD EPYC).", "r²SCAN single point with electric field gradients (4 atoms, 6,400 k-points): 59 s on 4 vCPUs (Intel Xeon).", "r²SCAN single point (4 atoms, 3,456 k-points): 27 s on 4 vCPUs (AMD EPYC).", "Together these used 11 vCPU-minutes."]}}